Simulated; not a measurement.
{"series": "on bare Pd(111): MCl₅ dissociates at its bond to Cl", "what_changes": "the central atom M", "about": "These values are gathered from the members' own records, and the series may have further members that aren't given here. A pair of members is compared in the methods that have both. The methods disagree on it if two put it in opposite orders, each by more than any stated margin, and it's otherwise too close to tell if one is within that margin. Signs are counted likewise. A percentage is null where the mean size is within the margin. Agreement between methods doesn't show that they're right.", "quantities": [{"quantity": "the barrier from the lowest earlier minimum on the surface to the saddle, in eV", "methods_and_checks": ["Plane-wave PAW DFT on slabs in the DFT code, with no zero-point terms. A learned potential proposed the structures, r²SCAN+rVV10 converged them, and any other method is a single point on those. This sort of step missed our check against measurements. Against 10 barriers from the gas to the dissociation of H₂, CH₄ and NH₃ on elemental metals, derived from experiments, r²SCAN+rVV10 was off by 0.34 eV on average (55% of their mean size), and too low in 9. Of 24 differences over 0.3 eV between those cases, r²SCAN+rVV10 had the right sign in 24, and was off by 0.26 eV (35%) on average. Most of the references are for a rigid face, where ours relaxes. That of H₂ on Ru is on the way in from the gas, where ours is a later saddle. No precursor was checked. The methods' agreement is therefore also counted without them."], "members": [{"member": "Mo", "note": "Its own record lists a doubt.", "r²SCAN+rVV10": 0.13, "rev-vdW-DF2": 0.1, "RPBE": 0.12}, {"member": "W", "note": "Its own record lists a doubt.", "r²SCAN+rVV10": 0.18, "rev-vdW-DF2": 0.12, "RPBE": 0.16}], "agreement": {"margin": 0.03, "rev-vdW-DF2 against r²SCAN+rVV10": {"on_each_member's_sign": {"agree": 2, "disagree": 0}, "on_each_pair's_order": {"agree": 0, "disagree": 0, "too_close_to_tell": 1}, "mean_difference": -0.045, "mean_absolute_difference_as_percent_of_the_mean_size": 29.0, "mean_absolute_difference_in_changes_between_members_as_percent_of_their_mean_size": 60.0}, "RPBE against r²SCAN+rVV10": {"on_each_member's_sign": {"agree": 2, "disagree": 0}, "on_each_pair's_order": {"agree": 1, "disagree": 0}, "mean_difference": -0.015, "mean_absolute_difference_as_percent_of_the_mean_size": 9.7, "mean_absolute_difference_in_changes_between_members_as_percent_of_their_mean_size": 20.0}}}, {"quantity": "the largest rise on the whole way from the reactants to the products, any desorption included, in eV", "methods_and_checks": ["Plane-wave PAW DFT on slabs in the DFT code, with no zero-point terms. A learned potential proposed the structures, r²SCAN+rVV10 converged them, and any other method is a single point on those. This sort of step missed our check against measurements. Against 10 barriers from the gas to the dissociation of H₂, CH₄ and NH₃ on elemental metals, derived from experiments, r²SCAN+rVV10 was off by 0.34 eV on average (55% of their mean size), and too low in 9. Of 24 differences over 0.3 eV between those cases, r²SCAN+rVV10 had the right sign in 24, and was off by 0.26 eV (35%) on average. Most of the references are for a rigid face, where ours relaxes. That of H₂ on Ru is on the way in from the gas, where ours is a later saddle. No precursor was checked. The methods' agreement is therefore also counted without them."], "members": [{"member": "Mo", "note": "Its own record lists a doubt.", "r²SCAN+rVV10": 0.13, "rev-vdW-DF2": 0.1, "RPBE": 0.12}, {"member": "W", "note": "Its own record lists a doubt.", "r²SCAN+rVV10": 0.18, "rev-vdW-DF2": 0.12, "RPBE": 0.16}], "agreement": {"margin": 0.03, "rev-vdW-DF2 against r²SCAN+rVV10": {"on_each_member's_sign": {"agree": 2, "disagree": 0}, "on_each_pair's_order": {"agree": 0, "disagree": 0, "too_close_to_tell": 1}, "mean_difference": -0.045, "mean_absolute_difference_as_percent_of_the_mean_size": 29.0, "mean_absolute_difference_in_changes_between_members_as_percent_of_their_mean_size": 60.0}, "RPBE against r²SCAN+rVV10": {"on_each_member's_sign": {"agree": 2, "disagree": 0}, "on_each_pair's_order": {"agree": 1, "disagree": 0}, "mean_difference": -0.015, "mean_absolute_difference_as_percent_of_the_mean_size": 9.7, "mean_absolute_difference_in_changes_between_members_as_percent_of_their_mean_size": 20.0}}}, {"quantity": "the saddle's energy from the gas, in eV", "methods_and_checks": ["Plane-wave PAW DFT on slabs in the DFT code, with no zero-point terms. A learned potential proposed the structures, r²SCAN+rVV10 converged them, and any other method is a single point on those. This sort of step missed our check against measurements. Against 10 barriers from the gas to the dissociation of H₂, CH₄ and NH₃ on elemental metals, derived from experiments, r²SCAN+rVV10 was off by 0.34 eV on average (55% of their mean size), and too low in 9. Of 24 differences over 0.3 eV between those cases, r²SCAN+rVV10 had the right sign in 24, and was off by 0.26 eV (35%) on average. Most of the references are for a rigid face, where ours relaxes. That of H₂ on Ru is on the way in from the gas, where ours is a later saddle. No precursor was checked. The methods' agreement is therefore also counted without them."], "members": [{"member": "Mo", "note": "Its own record lists a doubt.", "r²SCAN+rVV10": -3.78, "rev-vdW-DF2": -3.13, "RPBE": -0.82}, {"member": "W", "note": "Its own record lists a doubt.", "r²SCAN+rVV10": -3.44, "rev-vdW-DF2": -2.91, "RPBE": -0.53}], "agreement": {"margin": 0.03, "all methods but RPBE": {"on_each_member's_sign": {"agree": 2, "disagree": 0}, "on_each_pair's_order": {"agree": 1, "disagree": 0}}, "all methods": {"on_each_member's_sign": {"agree": 2, "disagree": 0}, "on_each_pair's_order": {"agree": 1, "disagree": 0}}, "rev-vdW-DF2 against r²SCAN+rVV10": {"on_each_member's_sign": {"agree": 2, "disagree": 0}, "on_each_pair's_order": {"agree": 1, "disagree": 0}, "mean_difference": 0.59, "mean_absolute_difference_as_percent_of_the_mean_size": 16.3, "mean_absolute_difference_in_changes_between_members_as_percent_of_their_mean_size": 35.3}, "RPBE against r²SCAN+rVV10": {"on_each_member's_sign": {"agree": 2, "disagree": 0}, "on_each_pair's_order": {"agree": 1, "disagree": 0}, "mean_difference": 2.94, "mean_absolute_difference_as_percent_of_the_mean_size": 81.3, "mean_absolute_difference_in_changes_between_members_as_percent_of_their_mean_size": 14.7}}}, {"quantity": "the adsorption energy, in eV", "methods_and_checks": ["Plane-wave PAW DFT on slabs in the DFT code, with no zero-point terms. A learned potential proposed the structures, r²SCAN+rVV10 converged them, and any other method is a single point on those. This sort of step missed our check against measurements. Against 10 barriers from the gas to the dissociation of H₂, CH₄ and NH₃ on elemental metals, derived from experiments, r²SCAN+rVV10 was off by 0.34 eV on average (55% of their mean size), and too low in 9. Of 24 differences over 0.3 eV between those cases, r²SCAN+rVV10 had the right sign in 24, and was off by 0.26 eV (35%) on average. Most of the references are for a rigid face, where ours relaxes. That of H₂ on Ru is on the way in from the gas, where ours is a later saddle. No precursor was checked. The methods' agreement is therefore also counted without them."], "members": [{"member": "Mo", "note": "Its own record lists a doubt.", "r²SCAN+rVV10": -3.91, "rev-vdW-DF2": -3.24, "RPBE": -0.94}, {"member": "W", "note": "Its own record lists a doubt.", "r²SCAN+rVV10": -3.61, "rev-vdW-DF2": -3.03, "RPBE": -0.7}], "agreement": {"margin": 0.03, "all methods but RPBE": {"on_each_member's_sign": {"agree": 2, "disagree": 0}, "on_each_pair's_order": {"agree": 1, "disagree": 0}}, "all methods": {"on_each_member's_sign": {"agree": 2, "disagree": 0}, "on_each_pair's_order": {"agree": 1, "disagree": 0}}, "rev-vdW-DF2 against r²SCAN+rVV10": {"on_each_member's_sign": {"agree": 2, "disagree": 0}, "on_each_pair's_order": {"agree": 1, "disagree": 0}, "mean_difference": 0.625, "mean_absolute_difference_as_percent_of_the_mean_size": 16.6, "mean_absolute_difference_in_changes_between_members_as_percent_of_their_mean_size": 30.0}, "RPBE against r²SCAN+rVV10": {"on_each_member's_sign": {"agree": 2, "disagree": 0}, "on_each_pair's_order": {"agree": 1, "disagree": 0}, "mean_difference": 2.94, "mean_absolute_difference_as_percent_of_the_mean_size": 78.2, "mean_absolute_difference_in_changes_between_members_as_percent_of_their_mean_size": 20.0}}}, {"quantity": "the reaction energy, in eV", "methods_and_checks": ["Plane-wave PAW DFT on slabs in the DFT code, with no zero-point terms. A learned potential proposed the structures, r²SCAN+rVV10 converged them, and any other method is a single point on those. This sort of step missed our check against measurements. Against 10 barriers from the gas to the dissociation of H₂, CH₄ and NH₃ on elemental metals, derived from experiments, r²SCAN+rVV10 was off by 0.34 eV on average (55% of their mean size), and too low in 9. Of 24 differences over 0.3 eV between those cases, r²SCAN+rVV10 had the right sign in 24, and was off by 0.26 eV (35%) on average. Most of the references are for a rigid face, where ours relaxes. That of H₂ on Ru is on the way in from the gas, where ours is a later saddle. No precursor was checked. The methods' agreement is therefore also counted without them."], "members": [{"member": "Mo", "note": "Its own record lists a doubt.", "r²SCAN+rVV10": -4.14, "rev-vdW-DF2": -3.47, "RPBE": -0.99}, {"member": "W", "note": "Its own record lists a doubt.", "r²SCAN+rVV10": -3.9, "rev-vdW-DF2": -3.44, "RPBE": -1.02}], "agreement": {"margin": 0.03, "all methods but RPBE": {"on_each_member's_sign": {"agree": 2, "disagree": 0}, "on_each_pair's_order": {"agree": 0, "disagree": 0, "too_close_to_tell": 1}}, "all methods": {"on_each_member's_sign": {"agree": 2, "disagree": 0}, "on_each_pair's_order": {"agree": 0, "disagree": 0, "too_close_to_tell": 1}}, "rev-vdW-DF2 against r²SCAN+rVV10": {"on_each_member's_sign": {"agree": 2, "disagree": 0}, "on_each_pair's_order": {"agree": 0, "disagree": 0, "too_close_to_tell": 1}, "mean_difference": 0.565, "mean_absolute_difference_as_percent_of_the_mean_size": 14.1, "mean_absolute_difference_in_changes_between_members_as_percent_of_their_mean_size": 87.5}, "RPBE against r²SCAN+rVV10": {"on_each_member's_sign": {"agree": 2, "disagree": 0}, "on_each_pair's_order": {"agree": 0, "disagree": 0, "too_close_to_tell": 1}, "mean_difference": 3.01, "mean_absolute_difference_as_percent_of_the_mean_size": 75.0, "mean_absolute_difference_in_changes_between_members_as_percent_of_their_mean_size": 112.5}}}]}